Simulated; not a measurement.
{"formula": "Y3Te2S", "space_group": "C2/m", "property": "electric field gradients and quadrupole couplings", "method": {"name": "r²SCAN+rVV10", "program": "dft", "known_error": "In our tests on 74 crystals, 83 quadrupole couplings of various elements lay typically 10% from the measured ones, and within 25% four times in five, though small ones can be far off."}, "notes": ["The gradients are for atoms at rest. Vzz is the tensor's principal value of largest size. A coupling is the size of eQVzz/h, for the isotope's tabulated quadrupole moment Q (Stone, IAEA, INDC(NDS)-0833, 2021). A site's number counts its element's sites in the structure's order.", "Spin–orbit coupling is left out, which can move the gradients at and beside Te. In our tests it moved some heavy elements' by next to nothing, and Bi's in Bi₂Se₃ by over half."], "caution": "Some of these results are doubtful; see the notes after them.", "structure": {"cell": {"a": 7.224, "b": 12.529, "c": 7.35, "beta": 109.15}, "sites": [["Y", "4i", 0.2079, 0, 0.7077], ["Y", "8j", 0.2472, 0.1801, 0.2843], ["Te", "2a", 0, 0, 0], ["Te", "2d", 0, 0.5, 0.5], ["Te", "4g", 0, 0.3424, 0], ["S", "4h", 0, 0.1684, 0.5]], "relaxed_in": "r²SCAN+rVV10", "starting_structure": "a calculated one from the Alexandria database"}, "values": {"sites": {"Y1": {"Vzz_1e21_V_per_m2": 0.66, "asymmetry": 0.25}, "Y2": {"Vzz_1e21_V_per_m2": -0.26, "asymmetry": 0.63}, "Te1": {"Vzz_1e21_V_per_m2": -8.62, "asymmetry": 0.15}, "Te2": {"Vzz_1e21_V_per_m2": -4.37, "asymmetry": 0.25}, "Te3": {"Vzz_1e21_V_per_m2": 4.78, "asymmetry": 1.0}, "S": {"Vzz_1e21_V_per_m2": -0.38, "asymmetry": 0.46, "Vzz_axis": "at 50° to its shortest bond (to Y)", "isotope": "33S", "quadrupole_coupling_size_MHz": 0.642, "highest_NQR_line_MHz": 0.332}}}, "ground_state": {"method": "r²SCAN+rVV10", "program": "dft", "energy_above_hull_meV_per_atom": 52, "magnetic_order": "none"}, "notes_on_the_results": {"notes": ["By Löwdin's projections, S's p orbital along the axis of Vzz holds 1.56 electrons, and the two across it 1.54 each on average. These counts move charge from anions to cations, so they compare only between sites with like neighbours, and to about 0.03 electron. In our tests an imbalance of under 0.2 electron followed the gradient poorly.", "At Y1, Y2, Te1, Te2 and Te3, a coarser mesh of k-points may change the gradient by up to a quarter, or by 0.04 × 10²¹ V/m² where it is small.", "Where the asymmetry is near 1, Vzz's sign and axis say little."]}, "run_times": {"this_property": ["r²SCAN+rVV10 single point with electric field gradients, 2 runs (12 atoms): 26 s (600 k-points) and 28 s (288 k-points) on 16 vCPUs (AMD EPYC).", "r²SCAN+rVV10 single point (12 atoms, 288 k-points): 26 s on 16 vCPUs (AMD EPYC).", "Together these used 21 vCPU-minutes."]}}